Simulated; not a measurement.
{"material": "amorphous SiO₂/largely crystalline HfO₂ with an oxide layer of 75% Pr and 25% Zr", "family": "dipole layers between amorphous silica and largely crystalline hafnia", "design": {"dopant": "Zr", "codopant": "Pr", "share": 75}, "added_cations_1e14_per_cm2": {"Pr": 5.44, "Zr": 1.81}, "method": "Learned potentials made this structure. NEP89 quenched the two films, and PET-MAD relaxed them, and then, with every mass set to 25 u, melted the middle of the stack at 5000 K, held it at 3200 K for 4.5 ps, cooled it to 1400 K in 9 ps and then to 100 K, and relaxed it. r²SCAN in our DFT code at 500 eV (PAW, Γ point, dipole correction) then relaxed it for up to 12 steps, towards 0.12 eV/Å. Atoms tagged 0 stayed where the potentials put them, and those tagged 2 moved as one body. The undoped stacks' and crystalline oxides' values were calculated beforehand in our DFT code, with the same PAW files. A threshold shift is the vacuum step of a blank, which is the same stack with a layer of HfO₂, less this stack's. The learned potential is poor for open 4f shells, so it melted La in place of Pr, and only the DFT relaxation tells the two apart. There Pr is trivalent, with its 4f electrons held in the core, so their levels are left out of the gap.", "check_against_measurements": "This method missed its check: for six elements, differences between mean shifts were 0.32 V off, where 0.25 was allowed and predicting no change gives 0.44. That supports a large change's direction, and not its size. The other quantities are unchecked. No measured shift was compared for Pr. No measured shift was compared for Zr.", "limits": "There is no silicon channel, gate metal or fixed charge, and the layer was put at the interface by hand. The potentials have no explicit long-range electrostatics. PET-MAD's energies favour large dipoles more than r²SCAN's do, so it probably exaggerates differences between layers. The slab's free faces can set its gap. The melt's height is fixed by an assumed volume for each oxide, which the added thickness mostly repeats.", "note": "This is one small glass. Its step scatters from glass to glass by 0.6 to 1.2 V, depending on the layer, so only the mean of many is a prediction. A state's shares are as our DFT code divides it among the atoms, and another division would give other shares.", "caution": "Some of these results are doubtful; see the notes after them.", "zero_of_the_shifts": "The blank only adds HfO₂ to HfO₂, which should shift nothing, yet its vacuum step lies 0.26 ± 0.05 V from that of the stack with no layer, for an unknown cause. So the zero of these shifts is unsure by about that much, and those from the blank were mostly more negative than the measured ones.", "threshold_shift_of_all_cells_V": {"mean": -0.411, "standard_error": 0.062, "cells": 128, "mean_from_the_stack_with_no_layer": -0.146}, "r2SCAN": {"vacuum_step_hafnia_less_silica_eV": -0.214, "slab_gap_eV": 4.2, "highest_filled_state_shares": {"O": 0.91, "Si": 0.01, "Hf": 0.01, "Zr": 0.0, "Pr": 0.08}, "lowest_empty_state_shares": {"O": 0.63, "Si": 0.13, "Hf": 0.03, "Zr": 0.06, "Pr": 0.16}, "threshold_shift_V": -1.374, "largest_force_left_eV_per_angstrom": 0.137, "dopants": {"Pr": {"effective_coordination_number": 4.7, "oxygen_bond_angstrom": 2.36, "share_of_its_oxygens_on_Si": 0.48, "share_of_its_oxygens_on_Hf": 0.35}, "Zr": {"effective_coordination_number": 4.74, "oxygen_bond_angstrom": 2.051, "share_of_its_oxygens_on_Si": 0.2, "share_of_its_oxygens_on_Hf": 0.5}}, "Si_O_Si_bridges": 44, "oxygens_on_one_Si": 8, "O_O_bonds": 0}, "structure_from_the_learned_potentials": {"cell_angstrom": [10.5, 10.5, 29.0], "elements": "O Si O O Si O O O O O O O Si Si O O Si Si O O Si O O O O O O Si Si O Si Si O Si Si Si O Si O O O Si Si O O O O O Si Si O O Si Si O O O O O O Si O O O O Si O O O O Si O O O O Hf O O Hf O O O O O O O Hf O O O O O O Hf O O O O Hf O O O Hf Hf O O Hf Hf O O O O O O O O Hf O Hf O Hf Hf O Hf O Hf O Hf O Hf Hf O Hf O O Hf O Hf Hf O O Hf O Hf O O Zr Pr O O Zr Pr O O Pr O Pr Pr O O O O Pr O O", "tags": "111010100010011100000100100111111011000101011111000100100001010010110010122222112211112221212122112212111122211111121222122221212111212122211211111111111111111111111", "positions_angstrom": [[2.629, 5.241, 10.615], [0.7, 8.308, 10.641], [10.435, 1.703, 10.554], [10.174, 3.996, 5.06], [7.698, 9.4, 12.559], [6.128, 1.006, 5.538], [5.899, 1.967, 10.083], [4.032, 7.667, 8.162], [0.287, 7.834, 7.376], [8.171, 8.088, 7.726], [6.479, 9.004, 11.547], [9.475, 1.37, 5.451], [5.433, 10.312, 6.432], [3.24, 4.306, 9.394], [9.847, 8.472, 9.713], [1.271, 8.394, 13.998], [9.619, 8.668, 8.126], [2.504, 10.096, 6.694], [2.319, 4.42, 5.439], [2.261, 8.677, 5.892], [0.765, 8.012, 5.832], [6.85, 6.606, 9.815], [1.303, 0.606, 6.321], [10.314, 9.224, 5.221], [10.271, 6.12, 14.039], [5.412, 8.695, 6.115], [7.575, 3.194, 5.362], [2.412, 4.664, 12.165], [4.977, 8.394, 11.697], [4.807, 4.717, 9.655], [5.724, 5.65, 10.57], [8.856, 1.269, 10.746], [10.263, 4.165, 9.649], [4.936, 7.294, 6.857], [6.515, 2.78, 11.409], [0.75, 3.116, 10.438], [6.409, 2.52, 7.664], [6.594, 1.3, 8.726], [6.242, 6.45, 7.304], [2.212, 2.999, 9.658], [8.523, 5.543, 8.284], [0.916, 6.98, 13.309], [10.264, 0.127, 6.105], [8.091, 0.952, 9.326], [0.997, 3.781, 11.92], [1.147, 9.648, 11.335], [6.546, 4.479, 11.358], [5.028, 6.746, 11.541], [9.132, 2.937, 5.769], [0.816, 5.0, 5.692], [6.099, 10.469, 7.915], [1.894, 7.74, 9.69], [6.217, 2.586, 6.039], [9.75, 4.507, 8.158], [3.553, 3.755, 12.768], [9.269, 3.171, 7.373], [0.504, 5.069, 7.29], [4.152, 6.164, 5.981], [0.719, 6.55, 5.128], [4.075, 9.009, 10.454], [3.755, 4.588, 6.211], [5.912, 2.239, 12.75], [2.544, 9.824, 8.286], [3.454, 4.271, 7.775], [0.408, 7.109, 11.73], [7.463, 6.754, 8.297], [7.153, 9.883, 14.04], [8.156, 2.614, 11.34], [3.888, 0.28, 6.291], [4.923, 3.544, 5.713], [3.154, 8.587, 9.169], [9.679, 10.195, 7.568], [1.179, 2.391, 18.024], [2.773, 2.454, 21.92], [0.047, 2.446, 22.114], [4.177, 7.696, 22.41], [2.805, 0.698, 23.871], [8.057, 0.698, 23.871], [10.388, 4.147, 18.569], [3.975, 0.512, 14.694], [0.041, 5.943, 22.119], [8.051, 4.197, 23.886], [1.374, 4.143, 19.968], [5.1, 7.992, 16.274], [6.383, 2.578, 18.196], [4.694, 4.403, 16.37], [9.424, 4.193, 22.41], [2.801, 4.195, 23.88], [0.366, 0.691, 23.93], [7.63, 5.229, 14.016], [2.764, 5.94, 21.923], [2.398, 3.296, 15.395], [8.014, 5.941, 21.924], [7.713, 5.96, 19.765], [8.024, 2.457, 21.924], [0.048, 9.441, 22.111], [5.88, 0.239, 16.644], [3.918, 7.626, 20.206], [1.515, 2.446, 23.502], [8.054, 7.694, 23.875], [1.387, 7.655, 19.983], [5.612, 7.701, 23.94], [5.049, 7.595, 18.268], [10.399, 0.64, 18.611], [0.774, 0.95, 14.316], [9.138, 4.24, 20.269], [4.177, 4.197, 22.409], [6.766, 2.449, 23.507], [5.294, 9.445, 22.118], [6.626, 4.251, 20.022], [1.429, 0.71, 19.997], [9.108, 5.858, 18.31], [9.14, 7.656, 20.241], [3.921, 4.216, 20.155], [8.609, 0.065, 11.81], [0.362, 7.694, 23.935], [5.174, 4.203, 18.403], [5.617, 0.697, 23.932], [9.429, 7.692, 22.407], [5.61, 4.197, 23.939], [7.881, 9.455, 19.893], [4.183, 0.699, 22.406], [2.802, 7.694, 23.877], [6.761, 5.946, 23.51], [5.298, 2.45, 22.117], [7.723, 2.496, 19.795], [5.29, 5.949, 22.124], [2.588, 9.425, 19.776], [2.771, 9.444, 21.922], [2.481, 5.948, 19.806], [10.417, 7.729, 18.466], [9.18, 2.448, 18.467], [1.514, 9.441, 23.502], [1.155, 9.412, 18.246], [8.023, 9.444, 21.923], [2.56, 2.419, 19.77], [0.36, 4.193, 23.936], [9.434, 0.693, 22.405], [6.764, 9.446, 23.504], [6.663, 0.57, 19.72], [9.092, 9.45, 18.349], [1.51, 5.941, 23.506], [9.157, 0.68, 20.313], [5.147, 0.852, 18.399], [2.201, 5.931, 13.222], [4.113, 9.482, 18.392], [0.749, 2.311, 15.896], [2.37, 10.439, 13.051], [4.388, 8.845, 13.121], [3.74, 6.017, 18.182], [5.359, 9.625, 15.097], [9.831, 9.538, 15.085], [3.854, 2.419, 18.211], [1.163, 5.891, 18.073], [8.632, 5.807, 12.281], [8.63, 8.147, 12.921], [8.686, 5.77, 15.867], [4.692, 2.791, 14.604], [10.239, 4.008, 16.372], [3.935, 0.758, 20.255], [9.946, 7.714, 16.453], [6.373, 5.906, 18.121], [2.679, 5.42, 16.077], [10.157, 0.708, 16.596], [6.627, 7.928, 19.537]]}, "structure_after_r2SCAN": {"cell_angstrom": [10.5, 10.5, 29.0], "elements": "O Si O O Si O O O O O O O Si Si O O Si Si O O Si O O O O O O Si Si O Si Si O Si Si Si O Si O O O Si Si O O O O O Si Si O O Si Si O O O O O O Si O O O O Si O O O O Si O O O O Hf O O Hf O O O O O O O Hf O O O O O O Hf O O O O Hf O O O Hf Hf O O Hf Hf O O O O O O O O Hf O Hf O Hf Hf O Hf O Hf O Hf O Hf Hf O Hf O O Hf O Hf Hf O O Hf O Hf O O Zr Pr O O Zr Pr O O Pr O Pr Pr O O O O Pr O O", "tags": "111010100010011100000100100111111011000101011111000100100001010010110010122222112211112221212122112212111122211111121222122221212111212122211211111111111111111111111", "positions_angstrom": [[2.538, 5.281, 10.484], [0.691, 8.307, 10.574], [10.449, 1.685, 10.465], [10.174, 3.996, 5.06], [7.704, 9.355, 12.381], [6.128, 1.006, 5.538], [5.907, 1.926, 10.089], [4.032, 7.667, 8.162], [0.287, 7.834, 7.376], [8.171, 8.088, 7.726], [6.465, 8.992, 11.387], [9.475, 1.37, 5.451], [5.433, 10.312, 6.432], [3.218, 4.29, 9.369], [9.809, 8.473, 9.704], [1.228, 8.281, 13.884], [9.619, 8.668, 8.126], [2.504, 10.096, 6.694], [2.319, 4.42, 5.439], [2.261, 8.677, 5.892], [0.765, 8.012, 5.832], [6.858, 6.573, 9.812], [1.303, 0.606, 6.321], [10.314, 9.224, 5.221], [10.214, 5.972, 13.777], [5.412, 8.695, 6.115], [7.575, 3.194, 5.362], [2.415, 4.674, 12.03], [4.992, 8.345, 11.613], [4.778, 4.676, 9.648], [5.71, 5.596, 10.545], [8.876, 1.277, 10.674], [10.256, 4.165, 9.648], [4.936, 7.294, 6.857], [6.548, 2.757, 11.397], [0.759, 3.092, 10.399], [6.409, 2.52, 7.664], [6.594, 1.3, 8.726], [6.242, 6.45, 7.304], [2.213, 2.973, 9.616], [8.523, 5.543, 8.284], [0.853, 6.897, 13.153], [10.264, 0.127, 6.105], [8.107, 0.968, 9.261], [1.022, 3.755, 11.872], [1.148, 9.639, 11.262], [6.582, 4.434, 11.257], [4.997, 6.709, 11.469], [9.132, 2.937, 5.769], [0.816, 5.0, 5.692], [6.099, 10.469, 7.915], [1.856, 7.727, 9.602], [6.217, 2.586, 6.039], [9.75, 4.507, 8.158], [3.66, 3.818, 12.463], [9.269, 3.171, 7.373], [0.504, 5.069, 7.29], [4.152, 6.164, 5.981], [0.719, 6.55, 5.128], [4.024, 8.992, 10.446], [3.755, 4.588, 6.211], [5.993, 2.205, 12.749], [2.544, 9.824, 8.286], [3.454, 4.271, 7.775], [0.405, 7.053, 11.58], [7.463, 6.754, 8.297], [7.204, 9.753, 13.899], [8.19, 2.615, 11.286], [3.888, 0.28, 6.291], [4.923, 3.544, 5.713], [3.13, 8.575, 9.149], [9.679, 10.195, 7.568], [1.1, 2.45, 17.559], [2.643, 2.486, 21.455], [-0.083, 2.478, 21.65], [4.047, 7.727, 21.945], [2.675, 0.729, 23.406], [7.927, 0.73, 23.406], [10.276, 4.198, 18.116], [4.103, 0.459, 14.706], [-0.089, 5.974, 21.654], [7.921, 4.228, 23.421], [1.264, 4.182, 19.503], [4.648, 7.787, 15.873], [6.284, 2.519, 17.732], [4.746, 4.459, 15.964], [9.294, 4.224, 21.945], [2.671, 4.226, 23.416], [0.236, 0.723, 23.465], [7.407, 5.509, 13.67], [2.634, 5.972, 21.458], [2.278, 3.574, 15.011], [7.884, 5.972, 21.46], [7.614, 6.001, 19.328], [7.894, 2.488, 21.46], [-0.082, 9.472, 21.646], [6.095, -0.37, 16.73], [3.794, 7.657, 19.756], [1.385, 2.477, 23.038], [7.924, 7.725, 23.411], [1.263, 7.683, 19.518], [5.482, 7.732, 23.475], [4.93, 7.645, 17.928], [10.263, 0.688, 18.137], [0.915, 0.944, 14.066], [9.021, 4.294, 19.816], [4.047, 4.228, 21.945], [6.636, 2.48, 23.042], [5.163, 9.477, 21.653], [6.523, 4.263, 19.548], [1.31, 0.758, 19.516], [9.039, 5.914, 17.902], [9.024, 7.719, 19.777], [3.806, 4.205, 19.711], [8.604, 0.071, 11.723], [0.232, 7.726, 23.47], [5.106, 4.206, 17.985], [5.487, 0.728, 23.468], [9.299, 7.723, 21.942], [5.48, 4.228, 23.474], [7.754, 9.503, 19.419], [4.053, 0.73, 21.941], [2.672, 7.725, 23.412], [6.631, 5.978, 23.045], [5.168, 2.481, 21.652], [7.614, 2.51, 19.355], [5.16, 5.98, 21.659], [2.402, 9.463, 19.317], [2.641, 9.476, 21.457], [2.356, 5.967, 19.353], [10.288, 7.77, 18.012], [9.096, 2.492, 18.074], [1.384, 9.473, 23.037], [1.02, 9.452, 17.748], [7.893, 9.476, 21.458], [2.462, 2.462, 19.288], [0.23, 4.224, 23.471], [9.304, 0.725, 21.94], [6.634, 9.477, 23.039], [6.522, 0.63, 19.426], [8.983, 9.502, 17.878], [1.38, 5.972, 23.042], [9.04, 0.699, 19.847], [5.051, 0.804, 18.067], [2.21, 5.942, 13.08], [3.899, 9.499, 17.958], [0.7, 2.445, 15.495], [2.439, 10.172, 13.042], [4.446, 8.76, 13.057], [3.712, 5.995, 17.83], [5.383, 9.486, 14.996], [9.725, 9.628, 14.775], [3.782, 2.409, 17.735], [1.11, 5.947, 17.565], [8.612, 5.842, 11.979], [8.7, 8.137, 12.627], [8.58, 5.797, 15.515], [4.501, 2.812, 14.399], [9.989, 3.99, 15.985], [3.82, 0.789, 19.795], [9.754, 7.754, 16.03], [6.301, 5.964, 17.693], [2.851, 5.745, 15.673], [9.957, 0.885, 16.155], [6.509, 7.952, 19.177]]}, "notes_on_the_results": {"known_limit": "Where our DFT code holds a lanthanide's 4f shell in the core, it uses pslibrary's PAW files with an added f projector. That projector was set by agreement with VASP, so a repeat in VASP isn't wholly independent. "}, "run_times": ["melt and quench of 2 cells with the learned potential PET-MAD, 64 runs (165 atoms): 2,134 to 5,197 s each on 4 vCPUs (AMD EPYC, Intel Xeon).", "r²SCAN relaxation in our DFT code, 128 runs (165 atoms): 143 to 984 s each on 16 vCPUs (AMD EPYC, Intel Xeon).", "HSE06 single point in our DFT code, 4 runs (165 atoms): 661 to 1,002 s each on 16 vCPUs (AMD EPYC, Intel Xeon)."]}